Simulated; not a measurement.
{"step": "H in a bond of the channel → H on the interface's O, in a cell of charge +1", "site": "one of the stack's own O atoms", "place": "1.0 Å into the amorphous SiO₂ from interface 1, the upper (001) face of Si under SiO₂", "stack": "HfO₂/SiO₂ on Si(001)", "series": ["a proton that crosses the interface in a stack of HfO₂/SiO₂ on Si(001)"], "model": "The clean cell has 289 atoms and is 10.9 × 10.9 Å in the plane. It repeats 16 Å of Si, 6 Å of amorphous SiO₂, 10 Å of amorphous HfO₂ and 6 Å of amorphous SiO₂, with no vacuum. The cell is a periodic stack of 16 Å of Si(001), at its own r²SCAN lattice in the plane, and 10 Å of amorphous HfO₂, of about 9.5 g/cm³, with 6 Å of amorphous SiO₂ between them on each side. The channel's two faces have 24 Si–O and 4 Si–H bonds, and 2 Si–Si between their own atoms. The film has just enough oxygen to close every shell. The learned potentials NEP89 and PET-MAD melted the film and cooled it over about 160 ps, with restraints that kept the faces' chosen bonds, the layers and a small dipole, and kept it from crystallising. It was chosen from several such quenches for a clean gap and a weak field in the channel, in r²SCAN. r²SCAN made and undid 24 defects in it, to let it settle, and relaxed its atoms and its period. A real interface has many local structures, and this is only one model.", "method": "Plane-wave PAW DFT in our DFT code, with waves that fade out about a cutoff of 510 eV and end at 561, the one k-point (¼, ¼, ¼) and 0.01 eV of Gaussian smearing. A model of springs sketched routes for this step, with its possible partners and the sides from which they meet. A learned potential followed those, and proposed 2 routes. The meta-GGA r²SCAN took a single point at each one's top, and relaxed the ends of each, with all atoms free in a fixed lattice. It ran a climbing-image nudged elastic band of five inner images on 1 of them. The screened hybrid HSE06 then relaxed that route's ends and band again. The values in the double range-separated hybrid HISS are single points on HSE06's structures. A charge's periodic images are removed by this study's own solution of Komsa and Pasquarello's model for layered dielectrics. A band edge is the bulk's in the same functional, lined up by the potential in its layer. Every functional's start, top and end were solved with a search for lower electronic states. This is one step at one site of one model, and another mechanism can be lower. The energies have no vibrations, tunnelling or temperature.", "known_errors": "Against 10 measured activation energies of H₂'s reaction with dangling bonds and of the H's loss, with zero-point terms, HSE06 was 0.35 eV off on average (16% of their size). That missed our marks, but beat predicting no change between like cases. The others' mean misses were: HISS 0.36 eV (17%), r²SCAN 0.39 eV (18%). At the Si and Ge of a channel, its barriers counted from H₂ in the gas were on average 0.33 eV too low (21%), and its energies to free an H atom 0.48 eV too high (18%). Some of the measured barriers count from H₂ dissolved in the oxide, which could move that first error by 0.1 eV (6%) either way. Those are all in Si, SiGe, SiC or SiO₂, and no other material's, passivant's or step's energy was checked. In 162 cases drawn at random, a wider search from another seed found a top over 0.1 eV lower in r²SCAN for 11, by up to 1.05 eV (65% of its barrier). In 124 cases, VASP's r²SCAN barrier on the same structures differed by 0.01 eV on average (0.9%).", "notes": ["In r²SCAN another route's start, with the reactants placed otherwise, lies 0.25 eV under this one's, so the barrier from there is that much higher."], "conventions": "The reaction energy is the end's less the start's. Each is this route's own local minimum, with the reactants or the products side by side, and their lowest form can lie well under it. Atoms keep their numbers in the clean stack, but for added ones and the site's own H, which follow those, and z runs across the layers. Each near atom is given in one periodic image, so a bond may cross the cell's edge. An IAO charge is an atom's charge in our DFT code's intrinsic atomic orbitals. This thin cell's gap is wider than the bulk's, so it can hold a carrier on atoms that it would leave in a thick layer.", "bonds_in_HSE06": {"broken": ["Si84–H290", "Si95–H290"], "formed": ["Si84–Si95", "O106–H290"]}, "barrier_eV": {"HSE06": 1.27, "HISS": 1.49, "r²SCAN": 1.26}, "reverse_barrier_eV": {"HSE06": 1.25, "HISS": 1.38, "r²SCAN": 1.12}, "reaction_energy_eV": {"HSE06": 0.02, "HISS": 0.11, "r²SCAN": 0.14}, "agreement_of_the_functionals": {"spread_of_the_barrier": "0.23 eV, or 18% of HSE06's barrier", "all_give_the_reaction_energy_one_sign": true}, "paths": {"HSE06": {"distance_along_it_angstrom": [0.0, 1.0, 1.23, 1.96, 3.16, 3.34, 4.04], "uncorrected_energy_eV": [0.0, 0.23, 0.37, 1.25, 0.06, 0.04, -0.03], "lengths_angstrom": {"Si84–Si95": [3.04, 2.9, 2.8, 2.46, 2.34, 2.34, 2.34], "Si84–H290": [1.58, 1.53, 1.53, 1.85, 2.95, 3.0, 3.26], "Si92–H290": [3.4, 2.98, 2.88, 2.93, 3.74, 3.85, 4.37], "Si95–H290": [1.59, 1.63, 1.68, 1.82, 2.33, 2.32, 2.35], "O106–H290": [2.34, 1.99, 1.89, 1.31, 0.97, 0.98, 1.01]}}, "r²SCAN": {"distance_along_it_angstrom": [0.0, 0.69, 1.39, 2.09, 2.82, 3.57, 4.36], "uncorrected_energy_eV": [0.0, 0.09, 0.45, 1.24, 0.29, 0.17, 0.1], "lengths_angstrom": {"Si84–Si95": [3.04, 3.01, 2.75, 2.44, 2.35, 2.34, 2.33], "Si84–H290": [1.58, 1.55, 1.53, 1.86, 2.63, 2.97, 3.25], "Si92–H290": [3.42, 3.19, 2.81, 2.91, 3.24, 3.78, 4.35], "Si95–H290": [1.59, 1.6, 1.71, 1.85, 2.25, 2.33, 2.36], "O106–H290": [2.35, 2.15, 1.88, 1.31, 0.97, 0.98, 1.02]}}}, "hydrogen's_vibrations_in_r²SCAN": {"moving_atoms_with_all_others_held": ["H290"], "harmonic_modes_per_cm": {"start": [579, 846, 2069], "top": ["1317i", 607, 1277], "end": [765, 1386, 2697]}, "zero_point_energy_to_add_eV": {"barrier": {"H": -0.1, "D": -0.071}, "reverse_barrier": {"H": -0.184, "D": -0.13}, "reaction_energy": {"H": 0.084, "D": 0.059}}}, "rates": {"about": "Estimates as (kT/h) exp(−barrier/kT), with any zero-point term above, and with no entropy or tunnelling. They are for atoms that already lie as at that end, so the supply of a reactant isn't in them. A barrier under 0.15 eV has none, nor has a path with no top between its ends, or an end that is held or that lies over a dip. The isotope ratio is from the harmonic partition functions of the modes above. An error of 0.1 eV is a factor of 18 at 125 °C, and of 6 at 400 °C.", "forward at 125 °C": {"log10_per_second": {"HSE06": -1.9, "HISS": -4.7, "r²SCAN": -1.8}, "spread_in_decades": 2.9, "rate_over_that_with_D_for_every_moving_H": 2.5}, "forward at 400 °C": {"log10_per_second": {"HSE06": 4.4, "HISS": 2.7, "r²SCAN": 4.5}, "spread_in_decades": 1.8, "rate_over_that_with_D_for_every_moving_H": 1.8}, "reverse at 125 °C": {"log10_per_second": {"HSE06": -0.6, "HISS": -2.2, "r²SCAN": 1.1}, "spread_in_decades": 3.3, "rate_over_that_with_D_for_every_moving_H": 4.6}, "reverse at 400 °C": {"log10_per_second": {"HSE06": 5.2, "HISS": 4.2, "r²SCAN": 6.1}, "spread_in_decades": 1.9, "rate_over_that_with_D_for_every_moving_H": 2.5}}, "electrons_in_HSE06": {"gap of Si, eV": 1.13, "start": {"iao_charges": {"H290": -0.17, "Si84": 0.17, "Si92": 0.59, "O106": -0.9}, "localised orbitals over the valence edge of Si": [{"eV": 1.05, "spin": "both", "filling": 0.0, "largest_shares": {"Si84": 0.11, "H290": 0.05, "Si92": 0.05, "Si95": 0.04}}]}, "top": {"iao_charges": {"H290": 0.27, "Si84": -0.18, "Si92": 0.6, "O106": -0.83}, "localised orbitals over the valence edge of Si": [{"eV": 1.03, "spin": "both", "filling": 0.0, "largest_shares": {"Si95": 0.1, "H290": 0.1, "Si92": 0.06, "Si79": 0.06}}]}, "end": {"iao_charges": {"H290": 0.41, "Si84": -0.13, "Si92": 0.58, "O106": -0.75}}}, "ends_in_HSE06": {"start": [{"atom": "H290", "bonds_angstrom": {"Si84": 1.577, "Si95": 1.593}, "bond_angles_degrees": [146.6]}, {"atom": "Si84", "bonds_angstrom": {"H290": 1.577, "Si79": 2.364, "Si76": 2.372, "Si92": 2.377}, "bond_angles_degrees": [90.9, 100.6, 101.8, 111.7, 117.3, 131.5]}, {"atom": "Si92", "bonds_angstrom": {"O103": 1.649, "Si83": 2.345, "Si84": 2.377, "Si93": 2.428}, "bond_angles_degrees": [94.0, 103.7, 106.1, 106.9, 115.7, 127.0]}, {"atom": "O106", "bonds_angstrom": {"Si95": 1.6, "Si160": 1.629}, "bond_angles_degrees": [134.9]}], "end": [{"atom": "H290", "bonds_angstrom": {"O106": 1.011}}, {"atom": "Si84", "bonds_angstrom": {"Si95": 2.335, "Si79": 2.376, "Si76": 2.389, "Si92": 2.41}, "bond_angles_degrees": [97.0, 97.7, 106.4, 111.8, 115.0, 123.5]}, {"atom": "Si92", "bonds_angstrom": {"O103": 1.666, "Si83": 2.334, "Si84": 2.41, "Si93": 2.43}, "bond_angles_degrees": [102.8, 103.3, 105.1, 106.3, 113.4, 124.4]}, {"atom": "O106", "bonds_angstrom": {"H290": 1.011, "Si160": 1.731, "Si95": 1.797}, "bond_angles_degrees": [102.9, 110.8, 138.0]}]}, "near_atoms_in_HSE06_angstrom": {"start": {"H290": [0.53, -0.2, -1.29], "O106": [0.82, -0.75, 0.97], "Si95": [1.74, -0.58, -0.33], "Si84": [-0.32, 0.96, -1.95], "O99": [2.66, 0.7, -0.1], "Si160": [0.97, -1.53, 2.39], "Si92": [-1.08, 2.7, -0.53], "O101": [-1.33, -2.78, 0.61], "O103": [-1.88, 2.54, 0.9], "O236": [-0.53, -1.94, 2.84], "H102": [-3.52, -0.32, 0.37], "Si76": [-1.49, -0.62, -3.28], "O220": [2.12, -2.61, 2.07], "O169": [1.61, -0.61, 3.53], "Si85": [2.76, -2.09, -1.81], "Si119": [-1.79, -2.75, 2.17], "Si79": [1.33, 2.1, -3.2], "Si90": [-1.74, -3.6, -0.72], "Si93": [0.75, 4.29, -0.54], "Si275": [-3.09, 3.24, 1.76], "Si83": [-2.67, 3.48, -2.07], "H104": [1.03, 4.71, 0.86], "O100": [-4.04, 4.12, 0.76], "Si74": [-1.39, 4.87, -3.4], "Si89": [-3.78, 4.93, -0.64]}, "top, those over 0.1 Å from the start": {"H290": [0.0, 0.0, 0.0], "O106": [0.74, -0.66, 0.86], "Si95": [1.67, -0.44, -0.56], "Si84": [-0.17, 0.74, -1.69], "O99": [2.77, 0.6, -0.04], "Si160": [0.93, -1.45, 2.33], "O236": [-0.57, -1.85, 2.78], "Si76": [-1.4, -0.68, -3.19], "O220": [2.09, -2.5, 1.95], "Si79": [1.36, 1.99, -3.1]}, "end, those over 0.1 Å from the start": {"H290": [-0.21, -1.48, 0.57], "O106": [0.61, -0.95, 0.83], "Si95": [1.51, -0.39, -0.62], "Si84": [-0.15, 0.79, -1.77], "O99": [2.6, 0.57, 0.08], "Si76": [-1.42, -0.63, -3.21], "O169": [1.57, -0.53, 3.48]}}, "run_times": ["r²SCAN relaxation in our DFT code (289 atoms): 156 s on 16 vCPUs (AMD EPYC).", "r²SCAN single point with a search for lower states in our DFT code, 4 runs (289 to 290 atoms): 184 to 644 s each on 32 vCPUs (AMD EPYC, Intel Xeon).", "sketches of the reaction's routes from a model of springs: 4 s on 2 vCPUs (AMD EPYC).", "searches for saddles and their ends with a learned potential, and not DFT (290 atoms): 24 s on one shared H100.", "r²SCAN single point in our DFT code, 2 runs (290 atoms): 131 to 198 s each on 16 vCPUs (AMD EPYC, Intel Xeon).", "r²SCAN relaxation of a reaction's end in our DFT code, 4 runs (290 atoms): 217 to 344 s each on 16 vCPUs (AMD EPYC, AMD EPYC 9755, Intel Xeon).", "r²SCAN elastic band in our DFT code (290 atoms): 1,041 s on 32 vCPUs (Intel Xeon).", "HSE06 relaxation in our DFT code (289 atoms): 481 s on 32 vCPUs (AMD EPYC).", "HSE06 single point with a search for lower states in our DFT code, 4 runs (289 to 290 atoms): 74 to 83 s each on one H100.", "HSE06 relaxation of a reaction's end in our DFT code, 2 runs (290 atoms): 21 to 30 s each on one H100.", "HSE06 elastic band in our DFT code (290 atoms): 6,029 s on 60 vCPUs (Intel Xeon).", "HISS single point with a search for lower states in our DFT code, 3 runs (290 atoms): 99 to 139 s each on one H100.", "HISS single point with a search for lower states in our DFT code (289 atoms): 100 s on one H200.", "r²SCAN displacements of hydrogen in our DFT code, 3 runs (290 atoms): 257 to 989 s each on 16 vCPUs (AMD EPYC)."]}